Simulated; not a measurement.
{"formula": "AlMo4S8", "space_group": "F-43m", "property": "vacancy", "of": {"defect": "S vacancy", "site": ["S", "16e", 0.6332, 0.6332, 0.6332], "charge": 0}, "method": {"name": "r²SCAN supercell, relaxed in a fixed cell", "program": "dft", "known_error": "In 25 pure metals the vacancy's energy was 0.3 eV from the measured one on average and up to 1.1 eV off, and five vacancies other than O's in compounds with a gap were 0.2 to 1.1 eV too low; no alloy or metallic compound was checked, and of magnetic compounds only two oxides, whose O vacancies were 0.3 and 0.9 eV too high."}, "notes": ["It is in a ferromagnetic supercell of 78 atoms that repeats every 11.9 Å.", "In the compound the chemical potential of S is at most its element's, and wherever it is lower, the vacancy costs less by as much.", "Only the neutral defect was calculated, though in a crystal with a gap a charged one may cost less.", "An element's sites are numbered in the order in which the structure lists them.", "The remaining notes are on the crystal's structure and ground state.", "r²SCAN can choose the wrong magnetic order, or give one to a crystal that really has none."], "caution": "The crystal's structure or ground state is in some doubt; see the notes after the results.", "structure": {"cell": {"a": 9.787}, "sites": [["Al", "4a", 0, 0, 0], ["Mo", "16e", 0.3984, 0.3984, 0.3984], ["S", "16e", 0.134, 0.134, 0.134], ["S", "16e", 0.6332, 0.6332, 0.6332]], "relaxed_in": "r²SCAN", "starting_structure": "a measured one from the Crystallography Open Database"}, "values": {"formation_energy_with_its_atom_put_in_its_element_eV": 3.89, "the_same_with_no_atom_moved_eV": 4.16, "element_as": "orthorhombic S₈ (space group Fddd)", "change_of_net_moment_muB": 0.0}, "ground_state": {"method": "r²SCAN", "program": "dft", "energy_above_hull_meV_per_atom": 0, "magnetic_order": "ferromagnetic", "kind_of_order_is_decided_in_this_method": false}, "notes_on_the_results": {"notes": ["Of the sites that DFT relaxed, the cheapest is S2.", "Relaxing moves the nearest atoms: 3 Mo by 0.11 Å inwards.", "The crystal's gap in r²SCAN is 0.32 eV, and the vacancy leaves no level deep in it, and no free electrons or holes. Its filled levels lie in the valence band or near it, so any electrons that it frees lie that low, which doesn't rule out a deep donor.", "A learned potential (PET-OMat) gave DFT its first guesses, and found no other low minimum by pushing the atoms around this vacancy. Also relaxed: another S2, 0.01 eV higher (its largest move is Mo's 0.12 Å); S1 from its first guess, 0.02 eV higher (its largest move is Al's 0.35 Å); another S1 from its first guess, 0.05 eV higher (its largest move is Al's 0.31 Å); S1 from a pushed guess, 0.22 eV higher; another S1 from a pushed guess, 0.26 eV higher.", "The remaining notes are on the crystal's structure and ground state.", "The magnetic order is undecided, since the lowest states are too close to rank with confidence.", "A distortion to a lower symmetry strains the crystal by up to 1.2% and shifts atoms by up to 0.05 Å, which is averaged out in the structure that is given.", "In r²SCAN, a gap as narrow as this crystal's is often half the real one, or less."]}, "run_times": {"this_property": ["The learned potential PET-OMat, relaxations of a supercell with a vacancy (77 atoms, 4 defect positions): 61 s on 16 vCPUs (Intel Xeon).", "r²SCAN relaxation in a fixed cell, 9 runs (8 k-points, spin-polarised): from 70 s (77 atoms, 6 steps) to 2.5 min (77 atoms, 8 steps) on 16 vCPUs (Intel Xeon), summing to 16 min.", "r²SCAN single point, 12 runs (77 atoms, spin-polarised): from 37 s (8 k-points) to 5.2 min (36 k-points) on 16 vCPUs (Intel Xeon), summing to 21 min.", "r²SCAN single point, 2 runs (13 atoms, spin-polarised): 24 s (48 k-points) and 78 s (216 k-points) on 4 vCPUs (Intel Xeon).", "Together these used 10 vCPU-hours.", "Its runs, timed or not, include those on the perfect crystal, but not any shared ones behind its element's energy."]}}